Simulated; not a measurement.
{"formula": "SnAs3", "space_group": "R-3m", "property": "electric field gradients and quadrupole couplings", "method": {"name": "r²SCAN", "program": "dft", "known_error": "In our tests on 74 crystals, 83 quadrupole couplings of various elements lay typically 10% from the measured ones, and within 25% four times in five, though small ones can be far off."}, "notes": ["The gradients are for atoms at rest. Vzz is the tensor's principal value of largest size. A coupling is the size of eQVzz/h, for the isotope's tabulated quadrupole moment Q (Stone, IAEA, INDC(NDS)-0833, 2021).", "Spin–orbit coupling is left out, which can move the gradients at and beside Sn. In our tests it moved some heavy elements' by next to nothing, and Bi's in Bi₂Se₃ by over half."], "caution": "Some of these results are doubtful; see the notes after them.", "structure": {"cell": {"a": 7.815, "c": 11.076}, "sites": [["Sn", "6c", 0, 0, 0.2415], ["As", "18h", 0.1579, 0.8421, 0.5548]], "relaxed_in": "r²SCAN", "starting_structure": "a calculated one, made by putting other elements into a structure from the Materials Project or the Crystallography Open Database and relaxing it with the learned potential PET-OMat"}, "values": {"sites": {"Sn": {"Vzz_1e21_V_per_m2": 1.2, "asymmetry": 0.0}, "As": {"Vzz_1e21_V_per_m2": -8.0, "asymmetry": 0.95, "Vzz_axis": "at 90° to its shortest bond (to As)", "isotope": "75As", "quadrupole_coupling_size_MHz": 60.1, "highest_NQR_line_MHz": 34.3}}}, "ground_state": {"method": "r²SCAN", "program": "dft", "energy_above_hull_meV_per_atom": 0, "magnetic_order": "none"}, "notes_on_the_results": {"notes": ["By Löwdin's projections, As's p orbital along the axis of Vzz holds 1.22 electrons, and the two across it 1.05 each on average. These counts move charge from anions to cations, so they compare only between sites with like neighbours, and to about 0.03 electron. In our tests an imbalance of under 0.2 electron followed the gradient poorly.", "At Sn, a coarser mesh of k-points may change the gradient by up to a quarter, or by 0.04 × 10²¹ V/m² where it is small.", "Where the asymmetry is near 1, Vzz's sign and axis say little."]}, "run_times": {"this_property": ["r²SCAN single point with electric field gradients (8 atoms, 2,592 k-points): 15 s on 16 vCPUs (AMD EPYC).", "r²SCAN single point with electric field gradients (8 atoms, 896 k-points): 31 s on 4 vCPUs (AMD EPYC).", "r²SCAN single point (8 atoms, 500 k-points): 23 s on 4 vCPUs (AMD EPYC).", "Together these used 7.6 vCPU-minutes."]}}